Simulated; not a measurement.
{"formula": "Zr3Cu", "space_group": "P4/mmm", "property": "relaxed structure and formation energy", "method": {"name": "r²SCAN", "program": "dft", "known_error": "On alloys and other crystals with few anions or none in our tests, it missed measured formation enthalpies by 0.05 eV per atom and volumes by 1.5% on average."}, "notes": ["A learned potential took the relaxation's first steps, and DFT finished it. No distortion of lower symmetry was looked for, except any that an order of spins or orbitals brings, so the crystal may be unstable against one.", "The hull is built from a list of measured and predicted phases of these elements, in the same method. Most of those were relaxed by a learned potential and then loosely by DFT, which in a few left the potential's cell as it was.", "In our tests the cohesive energies of 22 transition metals missed by 0.4 eV per atom on average, and a compound carries its elements' errors in proportion.", "The states at the Fermi level are averaged over about 0.1 eV.", "A label such as Zr1 counts that element's sites, in the structure's order.", "The formation energy is relative to ω-Zr (lower in r²SCAN than its usual form) and fcc Cu."], "values": {"formation_energy_eV_per_atom": -0.071, "energy_above_hull_meV_per_atom": 25, "cohesive_energy_eV_per_atom": 5.31, "band_gap_eV": 0.0, "states_at_fermi_level_per_eV_per_atom": 0.69, "unenhanced_sommerfeld_coefficient_mJ_per_K2_per_mol_of_atoms": 1.64, "density_g_per_cm3": 6.91, "volume_Å3_per_atom": 20.25, "magnetic_order": "none", "dimensions_of_bonding": 3, "is_polar": false, "nearest_neighbours_Å": {"Zr–Cu": 2.85, "Zr–Zr": 3.18}, "neighbours": {"Zr1": "12 Zr (8 at 3.18 and 4 at 3.19 Å) [cuboctahedron]", "Zr2": "4 Cu at 2.85 Å and 9 Zr (4 at 3.18, 4 at 3.19 and 1 at 3.48 Å)", "Cu": "8 Zr at 2.85 Å and 4 Cu at 3.19 Å [distorted cuboctahedron]"}, "lowest_mixture_of_other_formulas": [{"formula": "Zr2Cu", "space_group": "I4/mmm", "share_of_atoms": 0.75, "formation_energy_eV_per_atom": -0.128, "structure_is_from": "the Materials Project"}, {"formula": "Zr", "share_of_atoms": 0.25}], "energy_above_that_mixture_meV_per_atom": 25}, "structure": {"cell": {"a": 3.191, "c": 7.957}, "sites": [["Zr", "1a", 0, 0, 0], ["Zr", "2h", 0.5, 0.5, 0.281], ["Cu", "1b", 0, 0, 0.5]], "relaxed_in": "r²SCAN", "before_relaxation": {"source": "a calculated one from the Alexandria database", "space_group": "P4/mmm", "cell": {"a": 3.21, "c": 7.946}, "sites": [["Zr", "1a", 0, 0, 0], ["Zr", "2h", 0.5, 0.5, 0.2788], ["Cu", "1b", 0, 0, 0.5]]}}, "notes_on_the_results": {"notes": ["Learned potentials relaxed some other structures of this formula and put them higher, and DFT didn't calculate them. The nearest are in space groups Pm-3n and Pm-3m, and are estimated to lie about 80 and 145 meV per atom higher.", "The relaxed crystal is itself among the listed phases, one from Alexandria.", "No lower state came from starting with parallel or opposed spins."]}, "run_times": {"relaxation_and_ground_state": ["The learned potential PET-MAD, first guess at the structure, which DFT may not use (4 atoms): 10 s on 4 vCPUs (AMD EPYC).", "r²SCAN single point, 11 runs: from 3 s (4 atoms, 384 k-points, light settings) to 23 s (8 atoms, 256 k-points, spin-polarised, light settings) on 4 vCPUs, summing to 2.6 min.", "r²SCAN relaxation (4 atoms, 432 k-points, 7 steps): 29 s on 4 vCPUs (AMD EPYC).", "r²SCAN relaxation (4 atoms, 2,700 k-points, 5 steps): 29 s on 16 vCPUs (Intel Xeon).", "r²SCAN single point with band energies (4 atoms, 576 k-points, bands at 256 k-points): 11 s on 4 vCPUs (AMD EPYC).", "Together these used 22 vCPU-minutes."]}}